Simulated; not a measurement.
{"formula": "SrV2As2", "space_group": "I4/mmm", "property": "optical response and colour of a metal", "method": {"name": "r²SCAN", "program": "dft", "known_error": "In our tests on 21 metals, its reflectance near 633 nm missed the measured one by 4 percentage points in the median, but by 19 to 28 in copper, TiN and AuAl₂, and in an earlier test by 38 in VN."}, "notes": ["The spectrum is that of independent particles, without local fields or spin–orbit coupling. The free electrons' damping isn't calculated, but taken as 0.1 eV. The transitions between bands are smeared by 0.1 eV, and their lifetimes, which would smooth peaks and dips, are left out.", "A reflectance is a flat surface's at normal incidence, and the colour is that of its mirror reflection in daylight. They and ε are means over polarisations. The film is free-standing and has that mean ε, and the sunlight is AM1.5G. The sphere is far smaller than the wavelength, and a value for a range is a mean over photon energy. The dip is the lowest clear local minimum from 390 to 750 nm, and its place is only rough.", "These are the figures of the magnetic order that is given, and can change much with that order. The plasma energy and colour can be far off if the moments are false.", "The lowest plasmon is taken as the first energy at which ε₁ rises through zero with an ε₂ under 2, or under 5 if that zero is sharp. The strongest peak of energy loss can lie far higher. Over 8 eV ε₁ often grazes zero, so the plasmon can be many eV wide, and another zero could have counted. Its energy hasn't been tested against measurement."], "caution": "The crystal's structure or ground state is in some doubt; see the notes after the results.", "structure": {"cell": {"a": 3.933, "c": 13.322}, "sites": [["Sr", "2a", 0, 0, 0], ["V", "4d", 0, 0.5, 0.25], ["As", "4e", 0, 0, 0.368]], "relaxed_in": "r²SCAN", "starting_structure": "a calculated one from the Alexandria database"}, "values": {"unscreened_plasma_energy_of_free_electrons_eV": 2.93, "least_unscreened_plasma_energy_over_polarisations_eV": 1.86, "polarisation_of_plasmon_and_onset": "across c", "lowest_plasmon_eV": 15.71, "interband_onset_eV": null, "reflectance_percent": {"450 nm": 38, "550 nm": 31, "633 nm": 39, "650 nm": 39}, "permittivity_at_633_nm": {"ε1": 3.6, "ε2": 11}, "dip_in_reflectance": {"wavelength_nm": 550, "reflectance_percent": 31}, "interband_ε2": {"0.5 eV": 20, "0.75 eV": 14, "1 eV": 15, "1.25 eV": 12, "1.5 eV": 10, "2 eV": 9.9, "3 eV": 9.9, "5 eV": 9.2}, "colour_CIELAB": {"L*": 64, "a*": 6, "b*": -5, "C*": 8}, "sunlight_absorbed_by_an_opaque_piece_percent": 60, "daylight_through_a_10_nm_film_percent": 46, "width_of_hyperbolic_range_eV": 0.0, "absorption_of_a_small_sphere_in_water_um2_per_um3": {"400 to 700 nm": 14, "700 to 1350 nm": 9.0}, "mean_interband_ε2_from_800_to_2500_nm": 13}, "ground_state": {"method": "r²SCAN", "program": "dft", "energy_above_hull_meV_per_atom": 21, "magnetic_order": "antiferromagnetic"}, "notes_on_the_results": {"notes": ["The free electrons' plasma energy is 2.93 eV (3.3 across c and 1.9 along c). The plasmon is given for light polarised across c, where the crystal conducts best. That polarisation's ε₁ first rises through zero at 0.96 eV, but with an ε₂ of 12 that is too damped to count as a plasmon. The lowest zero that is sharp, or has little loss, is the plasmon at 15.71 eV.", "Up to 8 eV, the mean ε₂ of the transitions between bands has local peaks of 11 at 2.7 eV and 9.9 at 5.2 eV. For light polarised across c, the ε₂ of the transitions between bands is already over 1 at 0.3 eV, the lowest energy that is looked at, so no onset is given. A clear window, in which it stays under 1 just above the plasmon, is looked for only where the plasmon lies under 5 eV.", "At 633 nm, by axis, ε is 2.6 + 12i across c and 5.5 + 7.6i along c. Depending on the polarisation, it reflects 42% across c and 31% along c, a contrast of 11 points.", "Between 0.5 and 5 eV, a small sphere of it in water absorbs with its most prominent peak at 1.62 eV, where its cross-section for each volume is 13 μm² per μm³ and ε is −0.66 + 5.7i for the polarisation that absorbs most. By 5 eV that cross-section has risen further, to 43. The sphere's plasmon needs ε₁ near −3.5 and a small ε₂.", "From 5.85 eV to 6.84 eV, ε₁ is negative for one polarisation and positive for another, and that is the widest of several such stretches. But to count as hyperbolic it has to be larger in size than ε₂ in both, and no such range is 0.05 eV wide. Within that stretch it comes nearest at 6.48 eV, where ε is 2.4 + 5.6i across c and −3.3 + 6.6i along c.", "The remaining notes are on the crystal's structure and ground state.", "Only some starts reach its moments, and DFT often gives such a metal moments that the real one lacks, so this one's may not be real."]}, "run_times": {"this_property": ["r²SCAN single point with independent-particle optics (10 atoms, 512 k-points, 128-point k-mesh for the optics, 158 bands, k·p interpolation between the k-points, spin-polarised): 52 s on 16 vCPUs (AMD EPYC)."]}}